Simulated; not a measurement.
{"formula": "Pd2ZrSn", "space_group": "Fm-3m", "property": "relaxed structure and ground state", "method": {"name": "r²SCANh", "program": "dft", "in_general": "The crystal is relaxed with density functional theory in a plane-wave PAW code, using r²SCANh, a hybrid of r²SCAN with a tenth of exact exchange, with spin. DFT starts from a learned potential's guess (PET-MAD or PET-OMat) where that lies near the starting structure, and from the starting structure too where the guess goes far. A few collinear magnetic orders are tried wherever a moment survives, and the relaxation keeps the starting symmetry unless such an order lowers it. All this is at 0 K, for perfectly ordered crystals, without zero-point energy, spin–orbit coupling, a Hubbard U or long-range dispersion forces. Here r²SCAN relaxes each crystal first and searches its magnetic orders. r²SCANh then relaxes it again on a coarser k-mesh, and its energy is corrected to the usual mesh by the change that r²SCAN shows between the two. That leaves an error of about 2 meV per atom in an insulator, and up to 20 in a metal. Where both functionals give a crystal no moments and a gap of over 0.15 eV, and r²SCAN shows that the coarser mesh displaces its structure, that is corrected in the same way."}, "notes": ["r²SCANh began from r²SCAN's result, and ran on a coarser k-mesh. Its energy is corrected to the usual mesh by the change that r²SCAN shows between the two, which in a metal leaves it uncertain by 5 to 20 meV per atom."], "values": {"volume_Å3_per_atom": 17.8, "density_g_per_cm3": 9.86, "formation_energy_eV_per_atom": -0.825, "band_gap_eV": 0.0, "magnetic_order": "none"}, "structure": {"cell": {"a": 6.579}, "sites": [["Pd", "8c", 0.25, 0.25, 0.25], ["Zr", "4a", 0, 0, 0], ["Sn", "4b", 0.5, 0.5, 0.5]], "relaxed_in": "r²SCANh", "starting_structure": "a calculated one from the Materials Cloud three-dimensional crystals database, as copied in the data set Massive Atomic Diversity", "before_relaxation": {"space_group": "Fm-3m", "cell": {"a": 6.542}, "sites": [["Pd", "8c", 0.25, 0.25, 0.25], ["Zr", "4a", 0, 0, 0], ["Sn", "4b", 0.5, 0.5, 0.5]]}}, "notes_on_the_results": {"notes": ["Relaxed Pd₂ZrSn: space group Fm-3m, 4 atoms in the primitive cell, 17.80 Å³ per atom, 9.86 g/cm³", "Neighbours: Pd has 4 Sn at 2.85 Å, 4 Zr at 2.85 Å and 6 Pd at 3.29 Å. Zr has 8 Pd at 2.85 Å and 6 Sn at 3.29 Å. Sn has 8 Pd at 2.85 Å and 6 Zr at 3.29 Å.", "Formation energy: −0.825 eV per atom, from fcc Pd (space group Fm-3m, ferromagnetic in the lowest state that our search found in r²SCANh, unlike the real metal), ω-Zr (space group P6/mmm; r²SCANh puts this form 13 meV per atom lower than hcp Zr) and grey Sn (space group Fd-3m).", "Magnetism: no moments. No lower state with moments came from a search in r²SCAN, or from a start with high spins in r²SCANh.", "r²SCAN had relaxed the crystal to 17.91 Å³ per atom.", "Band gap (r²SCANh): none, so it is a metal."]}, "run_times": {"this_calculation": ["r²SCAN single point, 10 runs: from 4 s (4 atoms, 7×7×7 k-mesh) to 13 s (8 atoms, 256 k-points, spin-polarised, light settings) on 4 vCPUs (AMD EPYC), summing to 71 s.", "r²SCAN relaxation, 2 runs (4 atoms): 6 s (8×8×8 k-mesh, 5 steps) and 10 s (14×14×14 k-mesh, 3 steps) on 4 vCPUs (AMD EPYC).", "r²SCANh single point, 3 runs (4 atoms, 7×7×7 k-mesh): from 27 s to 57 s (spin-polarised) on 16 vCPUs (AMD EPYC), summing to 2.2 min.", "r²SCANh relaxation (4 atoms, 7×7×7 k-mesh, 4 steps): 94 s on 16 vCPUs (AMD EPYC).", "Together these used 67 vCPU-minutes."]}}